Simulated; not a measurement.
{"formula": "CaSnF6", "space_group": "R-3", "property": "dielectric response", "method": {"name": "r²SCAN perturbation theory, at 0 K", "program": "dft", "known_error": "In our tests against measurements, in r²SCAN, electronic permittivities of main-group and closed-shell compounds were typically 4% too high (65 crystals), and static ones under 20 were 4% off (85, mostly measured at room temperature)."}, "notes": ["The indices and the reflectance, at normal incidence, hold well below the gap and above the vibrations, and the polarisability is by Clausius and Mossotti's relation. A single permittivity is a mean over directions, and the single index and the reflectance follow from the mean electronic permittivity. The principal indices are listed lowest first, and the birefringence is their spread.", "Tensors have x along a and y in the plane of a and b, and a Born tensor is that of the atom at its site's listed position, with a row for each direction of the field.", "The listed frequencies are harmonic, at Γ and transverse, with each degenerate set given once. Stability away from Γ wasn't calculated.", "The values leave out spin–orbit coupling.", "The remaining notes are on the crystal's structure and ground state.", "The gap of a halide in r²SCAN is typically 25 to 35% too narrow, by our tests."], "structure": {"cell": {"a": 5.678, "c": 14.707}, "sites": [["Ca", "3a", 0, 0, 0], ["Sn", "3b", 0, 0, 0.5], ["F", "18f", 0.0237, 0.4214, 0.2442]], "relaxed_in": "r²SCAN", "starting_structure": "a calculated one from the Materials Project"}, "values": {"static_permittivity": 4.66, "electronic_permittivity": 1.92, "ionic_permittivity": 2.75, "refractive_index": 1.38, "principal_refractive_indices": [1.383, 1.383, 1.388], "birefringence": 0.005, "reflectance_below_the_gap": 0.026, "electronic_polarisability_Å3_per_formula_unit": 7.65, "static_permittivity_tensor": [[4.56, 0, 0], [0, 4.56, 0], [0, 0, 4.88]], "electronic_permittivity_tensor": [[1.91, 0, 0], [0, 1.91, 0], [0, 0, 1.93]], "born_charges_e": [{"site": "Ca", "mean": 2.46, "tensor": [[2.43, -0.17, 0], [0.17, 2.43, 0], [0, 0, 2.52]]}, {"site": "Sn", "mean": 3.67, "tensor": [[3.66, 0.16, 0], [-0.16, 3.66, 0], [0, 0, 3.69]]}, {"site": "F", "mean": -1.02, "tensor": [[-1.12, -0.29, 0.41], [-0.3, -0.9, 0.28], [0.41, 0.27, -1.04]]}], "infrared_active_frequencies_cm-1": [140, 149, 190, 197, 294, 294, 559, 560], "permittivity_that_each_adds": [0.13, 0.15, 1.08, 0.63, 0.25, 0.04, 0.3, 0.16], "other_optical_frequencies_cm-1": [70, 127, 236, 249, 486, 614], "highest_polar_longitudinal_frequency_cm-1": 637}, "ground_state": {"method": "r²SCAN", "program": "dft", "energy_above_hull_meV_per_atom": 0, "magnetic_order": "none"}, "notes_on_the_results": {"notes": ["Of the 2.75 that the ions add to the mean permittivity, 1.08 comes from the vibration at 190 cm⁻¹ (kinetic energy 53% F, 32% Ca and 15% Sn), 0.63 from that at 197 cm⁻¹ (75% F, 14% Sn and 11% Ca) and 0.30 from that at 559 cm⁻¹ (83% F and 16% Sn). The lowest vibration that adds 0.1 or more is at 140 cm⁻¹ (96% F), and adds 0.13. The polar vibrations' mean frequency, weighted by what each adds and taken over inverse squares, is 206 cm⁻¹.", "The lowest optical vibration's kinetic energy is 100% F, and the highest one's 100% F.", "The structure's symmetry forbids piezoelectricity."]}, "run_times": {"this_property": ["r²SCAN DFPT Γ-point phonons, permittivity and Born charges with their ground state (8 atoms, 4×4×4 k-mesh, further k-points of its own for the field's response): 10 s on 16 vCPUs (AMD EPYC)."]}}